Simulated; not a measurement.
{"formula": "LaTi4N6", "space_group": "Cmcm", "property": "electric field gradients and quadrupole couplings", "method": {"name": "r²SCAN", "program": "dft", "known_error": "In our tests on 74 crystals, 83 quadrupole couplings of various elements lay typically 10% from the measured ones, and within 25% four times in five, though small ones can be far off."}, "notes": ["The gradients are for atoms at rest. Vzz is the tensor's principal value of largest size. A coupling is the size of eQVzz/h, for the isotope's tabulated quadrupole moment Q (Stone, IAEA, INDC(NDS)-0833, 2021). A site's number counts its element's sites in the structure's order."], "caution": "Some of these results are doubtful; see the notes after them.", "values": {"sites": {"La": {"Vzz_1e21_V_per_m2": -12.5, "asymmetry": 0.75, "isotope": "139La", "quadrupole_coupling_size_MHz": 62.3, "highest_NQR_line_MHz": 12.5}, "Ti1": {"Vzz_1e21_V_per_m2": 1.81, "asymmetry": 0.23, "isotope": "49Ti", "quadrupole_coupling_size_MHz": 10.8, "highest_NQR_line_MHz": 2.3}, "Ti2": {"Vzz_1e21_V_per_m2": -2.21, "asymmetry": 0.15, "isotope": "49Ti", "quadrupole_coupling_size_MHz": 13.2, "highest_NQR_line_MHz": 2.82}, "N1": {"Vzz_1e21_V_per_m2": -0.54, "asymmetry": 0.81, "Vzz_axis": "at 58° to its shortest bond (to Ti)", "isotope": "14N", "quadrupole_coupling_size_MHz": 0.265, "highest_NQR_line_MHz": 0.253}, "N2": {"Vzz_1e21_V_per_m2": 1.76, "asymmetry": 0.65, "Vzz_axis": "along b", "isotope": "14N", "quadrupole_coupling_size_MHz": 0.868, "highest_NQR_line_MHz": 0.793}, "N3": {"Vzz_1e21_V_per_m2": -0.82, "asymmetry": 0.21, "Vzz_axis": "at 46° to its shortest bond (to Ti)", "isotope": "14N", "quadrupole_coupling_size_MHz": 0.405, "highest_NQR_line_MHz": 0.325}, "N4": {"Vzz_1e21_V_per_m2": -2.26, "asymmetry": 0.07, "Vzz_axis": "towards a neighbouring Ti", "isotope": "14N", "quadrupole_coupling_size_MHz": 1.12, "highest_NQR_line_MHz": 0.856}}}, "structure": {"cell": {"a": 3.066, "b": 10.045, "c": 15.678}, "sites": [["La", "4c", 0, 0.1533, 0.25], ["Ti", "8f", 0, 0.1046, 0.6305], ["Ti", "8f", 0, 0.3702, 0.5468], ["N", "4a", 0, 0, 0], ["N", "4c", 0, 0.846, 0.25], ["N", "8f", 0, 0.2679, 0.0833], ["N", "8f", 0, 0.4676, 0.6493]], "relaxed_in": "r²SCAN", "starting_structure": "a calculated one from the Alexandria database"}, "ground_state": {"method": "r²SCAN", "program": "dft", "energy_above_hull_meV_per_atom": 7, "magnetic_order": "none"}, "notes_on_the_results": {"notes": ["By Löwdin's projections, N2's p orbital along the axis of Vzz holds 1.32 electrons, and the two across it 1.39 each on average; N3's p orbital along the axis of Vzz holds 1.45 electrons, and the two across it 1.43 each on average; N4's p orbital along the axis of Vzz holds 1.42 electrons, and the two across it 1.36 each on average. These counts move charge from anions to cations, so they compare only between sites with like neighbours, and to about 0.03 electron. In our tests an imbalance of under 0.2 electron followed the gradient poorly.", "At La, Ti1 and Ti2, a coarser mesh of k-points may change the gradient by up to a quarter, or by 0.04 × 10²¹ V/m² where it is small.", "Where the asymmetry is near 1, Vzz's sign and axis say little."]}, "run_times": {"this_property": ["r²SCAN single point with electric field gradients, 2 runs (22 atoms): 16 s (384 k-points) and 25 s (768 k-points) on 16 vCPUs (AMD EPYC).", "r²SCAN single point (22 atoms, 384 k-points): 22 s on 16 vCPUs (AMD EPYC).", "Together these used 17 vCPU-minutes."]}}